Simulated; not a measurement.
{"material": "amorphous Si₀.₈Be₀.₂O₁.₈ on GaN", "family": "amorphous insulators on GaN and silicon carbide", "design": {"channel": "GaN", "host": "Si", "guest": "Be", "share": 0.2, "nitrogen": 0}, "what": "one periodic stack of amorphous Si₀.₈Be₀.₂O₁.₈ and GaN(0001), with two interfaces", "formula": "Be9Ga120H18N120O90Si36", "method": "Quenched from the melt with the learned potential PET-MAD, and partly relaxed in r²SCAN with the channel's inner planes held. The barriers use this stack's line-up, HSE06 edges for the channel, and dielectric-dependent PBE0 edges for the vibrating glass. The channel is two mirrored halves, whose backs are capped with hydrogen and face each other across a gap.", "check_against_measurements": {"summary": "Barriers for holes were compared with 18 photoemission values from three groups, mostly of simple oxides on GaN. A change of insulator within one group's values was 0.63 eV off, against 1.03 eV for predicting no change, but among the metal oxides alone it was hardly better than predicting no change. Barriers for electrons failed the same check (1.6 eV off, no better than no change), and oxynitrides, the interface's own dipole and the other properties are unchecked.", "properties": {"barrier for holes": {"bar": "missed, with an error in a change of 0.63 eV, where 0.5 was allowed and predicting no change gives 1.03", "least_change_taken_as_resolved": "0.65 eV"}}, "failed": {"barrier for electrons": "an error in a change of 1.63 eV, against a bar of 0.50 and 1.60 for predicting no change"}}, "known_limit": "Against 12 measured cases on GaN and SiC, ten of this method's conduction edges were within about 0.8 eV, as often high as low. MgO's was about 3 eV too low, and that of an oxide of Al and Ti 1.5 eV too high. So a change in the barrier for electrons between insulators was no better than predicting none.", "caveats": ["By our own rule, a cell is partly crystallised if its cations' strongest Bragg peak is over half a perfect crystal's. Glassy ones have 0.15 to 0.4 of it, and some lie between.", "The hybrid's gaps of these glasses can miss those of real films by about 2 eV either way. Silica's is 9.9 eV against a measured 8.9 (Afanas'ev and Stesmans, 2000), and MgO's barriers on GaN are 2.3 eV for holes and 0.1 for electrons, against a measured 1.2 and 2.8 (Supardan and colleagues, 2019)."], "against_photoemission": "This very pair wasn't compared. In the check's SiO₂ on GaN, the barrier for holes is within 0.1 eV of the median of 2 series of measurements (whose values span 1.2 eV). This design may miss by another amount.", "quench_ps": 13.8, "partly_crystallised": false, "strongest_bragg_peak_of_the_cations": 0.276, "barriers_ev": {"electrons": 4.683, "holes": 1.455}, "r2scan_gap_at_one_k_point_ev": 0.714, "largest_force_left_ev_angstrom": 0.08, "structure_from_learned_potential": {"lattice_angstrom": [[9.567, 5.524, 0.0], [-9.567, 5.524, 0.0], [0.0, 0.0, 47.294]], "sites_fractional": [["Ga", 0.9983, 0.4977, 0.5946], ["Ga", 0.1634, 0.8337, 0.5941], ["Ga", 0.9984, 0.0014, 0.5881], ["Ga", 0.1649, 0.3301, 0.5948], ["Ga", 0.3311, 0.6627, 0.5935], ["Ga", 0.336, 0.1648, 0.5898], ["Ga", 0.5047, 0.4995, 0.5948], ["Ga", 0.6694, 0.8367, 0.5921], ["Ga", 0.5034, 0.0001, 0.5909], ["Ga", 0.6673, 0.3325, 0.5922], ["Ga", 0.8341, 0.661, 0.5919], ["Ga", 0.8321, 0.1719, 0.5902], ["N", 0.1651, 0.6686, 0.5811], ["N", 0.3324, 0.9927, 0.5791], ["N", 0.1674, 0.1693, 0.5789], ["N", 0.3335, 0.4938, 0.5814], ["N", 0.5002, 0.8284, 0.5798], ["N", 0.5001, 0.3333, 0.5789], ["N", 0.6705, 0.6712, 0.5803], ["N", 0.8311, 0.0024, 0.5788], ["N", 0.6667, 0.1689, 0.5776], ["N", 0.8353, 0.4981, 0.5784], ["N", 0.9987, 0.8318, 0.5792], ["N", 0.0044, 0.3323, 0.5792], ["Ga", 0.166, 0.6668, 0.5391], ["Ga", 0.3328, 0.998, 0.5378], ["Ga", 0.1675, 0.1689, 0.5376], ["Ga", 0.3335, 0.4984, 0.5391], ["Ga", 0.4996, 0.832, 0.5382], ["Ga", 0.5008, 0.3342, 0.538], ["Ga", 0.667, 0.667, 0.5384], ["Ga", 0.8321, 0.0001, 0.5372], ["Ga", 0.6666, 0.1678, 0.5372], ["Ga", 0.8339, 0.4991, 0.5379], ["Ga", 0.0001, 0.8318, 0.5377], ["Ga", 0.0015, 0.334, 0.5381], ["N", 0.0, 0.5, 0.5248], ["N", 0.1667, 0.8333, 0.5248], ["N", 0.0, 0.0, 0.5248], ["N", 0.1667, 0.3333, 0.5248], ["N", 0.3333, 0.6667, 0.5248], ["N", 0.3333, 0.1667, 0.5248], ["N", 0.5, 0.5, 0.5248], ["N", 0.6667, 0.8333, 0.5248], ["N", 0.5, 0.0, 0.5248], ["N", 0.6667, 0.3333, 0.5248], ["N", 0.8333, 0.6667, 0.5248], ["N", 0.8333, 0.1667, 0.5248], ["Ga", 0.0, 0.5, 0.4834], ["Ga", 0.1667, 0.8333, 0.4834], ["Ga", 0.0, 0.0, 0.4834], ["Ga", 0.1667, 0.3333, 0.4834], ["Ga", 0.3333, 0.6667, 0.4834], ["Ga", 0.3333, 0.1667, 0.4834], ["Ga", 0.5, 0.5, 0.4834], ["Ga", 0.6667, 0.8333, 0.4834], ["Ga", 0.5, 0.0, 0.4834], ["Ga", 0.6667, 0.3333, 0.4834], ["Ga", 0.8333, 0.6667, 0.4834], ["Ga", 0.8333, 0.1667, 0.4834], ["N", 0.1667, 0.6667, 0.4699], ["N", 0.3333, 1.0, 0.4699], ["N", 0.1667, 0.1667, 0.4699], ["N", 0.3333, 0.5, 0.4699], ["N", 0.5, 0.8333, 0.4699], ["N", 0.5, 0.3333, 0.4699], ["N", 0.6667, 0.6667, 0.4699], ["N", 0.8333, 1.0, 0.4699], ["N", 0.6667, 0.1667, 0.4699], ["N", 0.8333, 0.5, 0.4699], ["N", 0.0, 0.8333, 0.4699], ["N", 1.0, 0.3333, 0.4699], ["Ga", 0.1667, 0.6667, 0.4285], ["Ga", 0.3333, 1.0, 0.4285], ["Ga", 0.1667, 0.1667, 0.4285], ["Ga", 0.3333, 0.5, 0.4285], ["Ga", 0.5, 0.8333, 0.4285], ["Ga", 0.5, 0.3333, 0.4285], ["Ga", 0.6667, 0.6667, 0.4285], ["Ga", 0.8333, 1.0, 0.4285], ["Ga", 0.6667, 0.1667, 0.4285], ["Ga", 0.8333, 0.5, 0.4285], ["Ga", 0.0, 0.8333, 0.4285], ["Ga", 1.0, 0.3333, 0.4285], ["N", 0.0, 0.5, 0.415], ["N", 0.1667, 0.8333, 0.415], ["N", 0.0, 0.0, 0.415], ["N", 0.1667, 0.3333, 0.415], ["N", 0.3333, 0.6667, 0.415], ["N", 0.3333, 0.1667, 0.415], ["N", 0.5, 0.5, 0.415], ["N", 0.6667, 0.8333, 0.415], ["N", 0.5, 0.0, 0.415], ["N", 0.6667, 0.3333, 0.415], ["N", 0.8333, 0.6667, 0.415], ["N", 0.8333, 0.1667, 0.415], ["Ga", 0.0, 0.5, 0.3736], ["Ga", 0.1667, 0.8333, 0.3736], ["Ga", 0.0, 0.0, 0.3736], ["Ga", 0.1667, 0.3333, 0.3736], ["Ga", 0.3333, 0.6667, 0.3736], ["Ga", 0.3333, 0.1667, 0.3736], ["Ga", 0.5, 0.5, 0.3736], ["Ga", 0.6667, 0.8333, 0.3736], ["Ga", 0.5, 0.0, 0.3736], ["Ga", 0.6667, 0.3333, 0.3736], ["Ga", 0.8333, 0.6667, 0.3736], ["Ga", 0.8333, 0.1667, 0.3736], ["N", 0.1667, 0.6667, 0.3601], ["N", 0.3333, 1.0, 0.3601], ["N", 0.1667, 0.1667, 0.3601], ["N", 0.3333, 0.5, 0.3601], ["N", 0.5, 0.8333, 0.3601], ["N", 0.5, 0.3333, 0.3601], ["N", 0.6667, 0.6667, 0.3601], ["N", 0.8333, 1.0, 0.3601], ["N", 0.6667, 0.1667, 0.3601], ["N", 0.8333, 0.5, 0.3601], ["N", 0.0, 0.8333, 0.3601], ["N", 1.0, 0.3333, 0.3601], ["H", 0.3333, 1.0, 0.3385], ["H", 0.1667, 0.1667, 0.3385], ["H", 0.3333, 0.5, 0.3385], ["H", 0.5, 0.8333, 0.3385], ["H", 0.6667, 0.6667, 0.3385], ["H", 0.6667, 0.1667, 0.3385], ["H", 0.8333, 0.5, 0.3385], ["H", 0.0, 0.8333, 0.3385], ["H", 1.0, 0.3333, 0.3385], ["Ga", 0.0068, 0.5005, 0.0001], ["Ga", 0.1644, 0.8358, 0.0004], ["Ga", 0.9982, 0.9994, 0.002], ["Ga", 0.171, 0.3308, 0.9965], ["Ga", 0.344, 0.6799, 0.9977], ["Ga", 0.3372, 0.1688, 0.998], ["Ga", 0.5047, 0.5008, 0.9968], ["Ga", 0.6553, 0.8247, 0.0034], ["Ga", 0.5025, 0.0046, 0.0027], ["Ga", 0.6691, 0.3308, 0.0014], ["Ga", 0.8325, 0.6623, 0.0015], ["Ga", 0.834, 0.1686, 0.0003], ["N", 0.1703, 0.6701, 0.0131], ["N", 0.3309, 0.001, 0.013], ["N", 0.17, 0.1669, 0.0129], ["N", 0.3351, 0.5022, 0.0105], ["N", 0.4976, 0.839, 0.0164], ["N", 0.5027, 0.3336, 0.0135], ["N", 0.6675, 0.6624, 0.0145], ["N", 0.8273, 0.997, 0.0128], ["N", 0.6699, 0.1688, 0.0152], ["N", 0.8375, 0.4963, 0.0134], ["N", 0.997, 0.8305, 0.0145], ["N", 0.0069, 0.3336, 0.0127], ["Ga", 0.168, 0.6674, 0.0544], ["Ga", 0.3326, 0.0005, 0.0547], ["Ga", 0.1685, 0.1681, 0.0543], ["Ga", 0.3337, 0.5004, 0.053], ["Ga", 0.4985, 0.8332, 0.0563], ["Ga", 0.5, 0.3336, 0.0545], ["Ga", 0.666, 0.6647, 0.0553], ["Ga", 0.8323, 0.9999, 0.0549], ["Ga", 0.6674, 0.1671, 0.0557], ["Ga", 0.8341, 0.4991, 0.055], ["Ga", 0.9998, 0.8327, 0.0554], ["Ga", 0.0022, 0.3338, 0.0543], ["N", 0.0, 0.5, 0.0684], ["N", 0.1667, 0.8333, 0.0684], ["N", 0.0, 0.0, 0.0684], ["N", 0.1667, 0.3333, 0.0684], ["N", 0.3333, 0.6667, 0.0684], ["N", 0.3333, 0.1667, 0.0684], ["N", 0.5, 0.5, 0.0684], ["N", 0.6667, 0.8333, 0.0684], ["N", 0.5, 0.0, 0.0684], ["N", 0.6667, 0.3333, 0.0684], ["N", 0.8333, 0.6667, 0.0684], ["N", 0.8333, 0.1667, 0.0684], ["Ga", 0.0, 0.5, 0.1098], ["Ga", 0.1667, 0.8333, 0.1098], ["Ga", 0.0, 0.0, 0.1098], ["Ga", 0.1667, 0.3333, 0.1098], ["Ga", 0.3333, 0.6667, 0.1098], ["Ga", 0.3333, 0.1667, 0.1098], ["Ga", 0.5, 0.5, 0.1098], ["Ga", 0.6667, 0.8333, 0.1098], ["Ga", 0.5, 0.0, 0.1098], ["Ga", 0.6667, 0.3333, 0.1098], ["Ga", 0.8333, 0.6667, 0.1098], ["Ga", 0.8333, 0.1667, 0.1098], ["N", 0.1667, 0.6667, 0.1234], ["N", 0.3333, 1.0, 0.1234], ["N", 0.1667, 0.1667, 0.1234], ["N", 0.3333, 0.5, 0.1234], ["N", 0.5, 0.8333, 0.1234], ["N", 0.5, 0.3333, 0.1234], ["N", 0.6667, 0.6667, 0.1234], ["N", 0.8333, 1.0, 0.1234], ["N", 0.6667, 0.1667, 0.1234], ["N", 0.8333, 0.5, 0.1234], ["N", 0.0, 0.8333, 0.1234], ["N", 1.0, 0.3333, 0.1234], ["Ga", 0.1667, 0.6667, 0.1647], ["Ga", 0.3333, 1.0, 0.1647], ["Ga", 0.1667, 0.1667, 0.1647], ["Ga", 0.3333, 0.5, 0.1647], ["Ga", 0.5, 0.8333, 0.1647], ["Ga", 0.5, 0.3333, 0.1647], ["Ga", 0.6667, 0.6667, 0.1647], ["Ga", 0.8333, 1.0, 0.1647], ["Ga", 0.6667, 0.1667, 0.1647], ["Ga", 0.8333, 0.5, 0.1647], ["Ga", 0.0, 0.8333, 0.1647], ["Ga", 1.0, 0.3333, 0.1647], ["N", 0.0, 0.5, 0.1783], ["N", 0.1667, 0.8333, 0.1783], ["N", 0.0, 0.0, 0.1783], ["N", 0.1667, 0.3333, 0.1783], ["N", 0.3333, 0.6667, 0.1783], ["N", 0.3333, 0.1667, 0.1783], ["N", 0.5, 0.5, 0.1783], ["N", 0.6667, 0.8333, 0.1783], ["N", 0.5, 0.0, 0.1783], ["N", 0.6667, 0.3333, 0.1783], ["N", 0.8333, 0.6667, 0.1783], ["N", 0.8333, 0.1667, 0.1783], ["Ga", 0.0, 0.5, 0.2197], ["Ga", 0.1667, 0.8333, 0.2197], ["Ga", 0.0, 0.0, 0.2197], ["Ga", 0.1667, 0.3333, 0.2197], ["Ga", 0.3333, 0.6667, 0.2197], ["Ga", 0.3333, 0.1667, 0.2197], ["Ga", 0.5, 0.5, 0.2197], ["Ga", 0.6667, 0.8333, 0.2197], ["Ga", 0.5, 0.0, 0.2197], ["Ga", 0.6667, 0.3333, 0.2197], ["Ga", 0.8333, 0.6667, 0.2197], ["Ga", 0.8333, 0.1667, 0.2197], ["N", 0.1667, 0.6667, 0.2332], ["N", 0.3333, 1.0, 0.2332], ["N", 0.1667, 0.1667, 0.2332], ["N", 0.3333, 0.5, 0.2332], ["N", 0.5, 0.8333, 0.2332], ["N", 0.5, 0.3333, 0.2332], ["N", 0.6667, 0.6667, 0.2332], ["N", 0.8333, 1.0, 0.2332], ["N", 0.6667, 0.1667, 0.2332], ["N", 0.8333, 0.5, 0.2332], ["N", 0.0, 0.8333, 0.2332], ["N", 1.0, 0.3333, 0.2332], ["H", 0.3333, 1.0, 0.2548], ["H", 0.1667, 0.1667, 0.2548], ["H", 0.3333, 0.5, 0.2548], ["H", 0.5, 0.8333, 0.2548], ["H", 0.6667, 0.6667, 0.2548], ["H", 0.6667, 0.1667, 0.2548], ["H", 0.8333, 0.5, 0.2548], ["H", 0.0, 0.8333, 0.2548], ["H", 1.0, 0.3333, 0.2548], ["O", 0.6522, 0.292, 0.9594], ["Si", 0.1065, 0.0025, 0.777], ["O", 0.0146, 0.3674, 0.7791], ["O", 0.0473, 0.851, 0.7886], ["O", 0.4806, 0.9174, 0.7205], ["O", 0.8273, 0.1809, 0.6308], ["Be", 0.9983, 0.7092, 0.8014], ["Si", 0.6764, 0.3609, 0.7609], ["O", 0.8862, 0.4056, 0.8235], ["O", 0.3557, 0.5554, 0.9387], ["O", 0.0493, 0.6182, 0.7899], ["O", 0.5071, 0.2528, 0.758], ["O", 0.2991, 0.1185, 0.6265], ["O", 0.9958, 0.457, 0.6308], ["Si", 0.3794, 0.4724, 0.8767], ["O", 0.0436, 0.5463, 0.9615], ["Si", 0.6816, 0.4881, 0.6438], ["Si", 0.4303, 0.8994, 0.9427], ["O", 0.8497, 0.3817, 0.9225], ["O", 0.5928, 0.8859, 0.8752], ["O", 0.6353, 0.8106, 0.6992], ["Be", 0.6525, 0.1022, 0.7864], ["Si", 0.7764, 0.5449, 0.7068], ["O", 0.4414, 0.8171, 0.6691], ["O", 0.5326, 0.0127, 0.9648], ["O", 0.3279, 0.9725, 0.753], ["O", 0.3769, 0.5464, 0.7906], ["O", 0.2975, 0.0516, 0.873], ["O", 0.9139, 0.8065, 0.9251], ["O", 0.7131, 0.419, 0.862], ["O", 0.9605, 0.0289, 0.7842], ["O", 0.1169, 0.8367, 0.96], ["O", 0.3468, 0.7316, 0.7594], ["O", 0.1661, 0.1004, 0.6706], ["Si", 0.1409, 0.9992, 0.8846], ["O", 0.8175, 0.8394, 0.8777], ["Be", 0.9767, 0.3204, 0.6384], ["O", 0.3217, 0.6299, 0.6304], ["O", 0.8115, 0.9025, 0.7394], ["O", 0.3122, 0.5536, 0.684], ["Si", 0.5148, 0.3086, 0.9472], ["O", 0.7124, 0.0008, 0.7886], ["Si", 0.0518, 0.9233, 0.9433], ["O", 0.427, 0.7116, 0.8336], ["Si", 0.5067, 0.691, 0.9405], ["O", 0.3354, 0.8304, 0.8703], ["O", 0.7071, 0.4947, 0.7794], ["O", 0.5622, 0.518, 0.6314], ["Si", 0.5549, 0.8965, 0.6937], ["O", 0.1117, 0.8513, 0.6361], ["O", 0.6421, 0.692, 0.9284], ["O", 0.5281, 0.7134, 0.9743], ["O", 0.0874, 0.6517, 0.9166], ["O", 0.7312, 0.9159, 0.6362], ["Si", 0.9418, 0.0502, 0.7488], ["O", 0.7433, 0.7642, 0.7955], ["O", 0.0868, 0.0435, 0.7439], ["Si", 0.3954, 0.9893, 0.8832], ["Si", 0.6716, 0.0495, 0.8858], ["Be", 0.8953, 0.777, 0.8906], ["O", 0.0525, 0.8274, 0.8806], ["O", 0.986, 0.5786, 0.8657], ["Be", 0.1438, 0.7128, 0.9489], ["O", 0.377, 0.1756, 0.9595], ["O", 0.0576, 0.0653, 0.8689], ["Si", 0.4074, 0.1062, 0.7748], ["Si", 0.2078, 0.4561, 0.7091], ["O", 0.0984, 0.4156, 0.9187], ["Si", 0.6841, 0.7607, 0.7277], ["Si", 0.309, 0.666, 0.6624], ["Si", 0.6874, 0.0457, 0.6447], ["O", 0.5274, 0.4505, 0.9596], ["O", 0.5322, 0.4887, 0.8771], ["Be", 0.8937, 0.2697, 0.7615], ["O", 0.3792, 0.9636, 0.9175], ["Si", 0.2293, 0.4018, 0.9302], ["O", 0.8379, 0.6245, 0.6312], ["Si", 0.8603, 0.509, 0.8437], ["Si", 0.6401, 0.4449, 0.889], ["Si", 0.7511, 0.2378, 0.9407], ["Si", 0.0935, 0.6363, 0.7002], ["Si", 0.8857, 0.9923, 0.8646], ["O", 0.0059, 0.0052, 0.628], ["O", 0.6672, 0.3482, 0.6302], ["O", 0.6833, 0.1124, 0.9178], ["O", 0.9416, 0.6231, 0.6954], ["Si", 0.3221, 0.552, 0.8221], ["O", 0.149, 0.0259, 0.9186], ["O", 0.7699, 0.5823, 0.9052], ["O", 0.8896, 0.8197, 0.666], ["O", 0.5062, 0.8245, 0.9271], ["Si", 0.7953, 0.9264, 0.8008], ["O", 0.6659, 0.0449, 0.678], ["Be", 0.7506, 0.6255, 0.7985], ["O", 0.8438, 0.2138, 0.9631], ["O", 0.9933, 0.9937, 0.9639], ["Si", 0.0266, 0.4744, 0.8028], ["O", 0.1668, 0.6713, 0.669], ["O", 0.5064, 0.075, 0.7943], ["O", 0.6892, 0.4875, 0.6774], ["O", 0.2669, 0.1081, 0.7869], ["O", 0.7427, 0.6592, 0.7192], ["O", 0.8044, 0.6226, 0.9637], ["O", 0.55, 0.681, 0.7478], ["O", 0.5542, 0.3239, 0.9131], ["Si", 0.0126, 0.4888, 0.9285], ["O", 0.5564, 0.0898, 0.873], ["O", 0.7412, 0.254, 0.7681], ["Si", 0.3368, 0.8453, 0.7396], ["O", 0.1044, 0.286, 0.6403], ["Si", 0.8752, 0.9431, 0.6536], ["O", 0.8311, 0.0969, 0.8772], ["O", 0.1857, 0.3084, 0.9582], ["O", 0.2929, 0.4865, 0.7379], ["O", 0.7415, 0.4211, 0.7286], ["O", 0.9271, 0.0813, 0.6728], ["Si", 0.1583, 0.0171, 0.6421], ["Be", 0.9525, 0.7421, 0.6507], ["Be", 0.0686, 0.6935, 0.8854], ["O", 0.8499, 0.9822, 0.8319], ["O", 0.2841, 0.3608, 0.9013], ["O", 0.9195, 0.1753, 0.7408], ["O", 0.1976, 0.7639, 0.72], ["O", 0.3308, 0.4411, 0.8439], ["O", 0.8602, 0.6316, 0.8229], ["O", 0.0798, 0.4896, 0.7107], ["Si", 0.3925, 0.6125, 0.7597], ["O", 0.5519, 0.0116, 0.6274], ["O", 0.1631, 0.5139, 0.8226], ["Si", 0.7682, 0.664, 0.9345], ["Si", 0.4386, 0.7639, 0.866], ["Si", 0.0945, 0.1999, 0.6707], ["O", 0.1478, 0.2977, 0.6976], ["O", 0.3918, 0.623, 0.8844], ["O", 0.3014, 0.7696, 0.9606]]}, "structure_after_r2scan": {"lattice_angstrom": [[9.567, 5.524, 0.0], [-9.567, 5.524, 0.0], [0.0, 0.0, 47.294]], "sites_fractional": [["Ga", 0.996, 0.4952, 0.5952], ["Ga", 0.161, 0.8317, 0.5949], ["Ga", 0.996, 0.9992, 0.5887], ["Ga", 0.1623, 0.328, 0.5958], ["Ga", 0.3286, 0.6604, 0.5943], ["Ga", 0.3334, 0.1631, 0.5906], ["Ga", 0.502, 0.4971, 0.5954], ["Ga", 0.6669, 0.8346, 0.593], ["Ga", 0.5006, 0.9982, 0.5913], ["Ga", 0.6651, 0.3302, 0.5926], ["Ga", 0.8317, 0.6585, 0.5926], ["Ga", 0.8296, 0.1694, 0.5908], ["N", 0.1629, 0.6667, 0.5814], ["N", 0.33, 0.9914, 0.5794], ["N", 0.1647, 0.167, 0.5792], ["N", 0.3315, 0.4922, 0.5816], ["N", 0.4979, 0.8263, 0.5801], ["N", 0.4976, 0.331, 0.5791], ["N", 0.6683, 0.669, 0.5807], ["N", 0.829, 0.0003, 0.579], ["N", 0.6648, 0.1668, 0.5778], ["N", 0.8332, 0.4963, 0.5786], ["N", 0.9964, 0.8297, 0.5796], ["N", 0.0019, 0.3299, 0.5795], ["Ga", 0.1657, 0.6668, 0.5394], ["Ga", 0.3325, 0.9979, 0.5381], ["Ga", 0.1673, 0.1689, 0.5379], ["Ga", 0.3331, 0.498, 0.5395], ["Ga", 0.4995, 0.8317, 0.5385], ["Ga", 0.5004, 0.3339, 0.5383], ["Ga", 0.6668, 0.6669, 0.5388], ["Ga", 0.8319, 0.0001, 0.5375], ["Ga", 0.6665, 0.1677, 0.5374], ["Ga", 0.8338, 0.4991, 0.5382], ["Ga", 0.9998, 0.8315, 0.538], ["Ga", 0.0015, 0.3338, 0.5385], ["N", 0.0, 0.5, 0.5248], ["N", 0.1667, 0.8333, 0.5248], ["N", 0.0, 0.0, 0.5248], ["N", 0.1667, 0.3333, 0.5248], ["N", 0.3333, 0.6667, 0.5248], ["N", 0.3333, 0.1667, 0.5248], ["N", 0.5, 0.5, 0.5248], ["N", 0.6667, 0.8333, 0.5248], ["N", 0.5, 0.0, 0.5248], ["N", 0.6667, 0.3333, 0.5248], ["N", 0.8333, 0.6667, 0.5248], ["N", 0.8333, 0.1667, 0.5248], ["Ga", 0.0, 0.5, 0.4834], ["Ga", 0.1667, 0.8333, 0.4834], ["Ga", 0.0, 0.0, 0.4834], ["Ga", 0.1667, 0.3333, 0.4834], ["Ga", 0.3333, 0.6667, 0.4834], ["Ga", 0.3333, 0.1667, 0.4834], ["Ga", 0.5, 0.5, 0.4834], ["Ga", 0.6667, 0.8333, 0.4834], ["Ga", 0.5, 0.0, 0.4834], ["Ga", 0.6667, 0.3333, 0.4834], ["Ga", 0.8333, 0.6667, 0.4834], ["Ga", 0.8333, 0.1667, 0.4834], ["N", 0.1667, 0.6667, 0.4699], ["N", 0.3333, 1.0, 0.4699], ["N", 0.1667, 0.1667, 0.4699], ["N", 0.3333, 0.5, 0.4699], ["N", 0.5, 0.8333, 0.4699], ["N", 0.5, 0.3333, 0.4699], ["N", 0.6667, 0.6667, 0.4699], ["N", 0.8333, 1.0, 0.4699], ["N", 0.6667, 0.1667, 0.4699], ["N", 0.8333, 0.5, 0.4699], ["N", 0.0, 0.8333, 0.4699], ["N", 1.0, 0.3333, 0.4699], ["Ga", 0.1667, 0.6667, 0.4285], ["Ga", 0.3333, 1.0, 0.4285], ["Ga", 0.1667, 0.1667, 0.4285], ["Ga", 0.3333, 0.5, 0.4285], ["Ga", 0.5, 0.8333, 0.4285], ["Ga", 0.5, 0.3333, 0.4285], ["Ga", 0.6667, 0.6667, 0.4285], ["Ga", 0.8333, 1.0, 0.4285], ["Ga", 0.6667, 0.1667, 0.4285], ["Ga", 0.8333, 0.5, 0.4285], ["Ga", 0.0, 0.8333, 0.4285], ["Ga", 1.0, 0.3333, 0.4285], ["N", 0.0, 0.5, 0.415], ["N", 0.1667, 0.8333, 0.415], ["N", 0.0, 0.0, 0.415], ["N", 0.1667, 0.3333, 0.415], ["N", 0.3333, 0.6667, 0.415], ["N", 0.3333, 0.1667, 0.415], ["N", 0.5, 0.5, 0.415], ["N", 0.6667, 0.8333, 0.415], ["N", 0.5, 0.0, 0.415], ["N", 0.6667, 0.3333, 0.415], ["N", 0.8333, 0.6667, 0.415], ["N", 0.8333, 0.1667, 0.415], ["Ga", 0.0, 0.5, 0.3736], ["Ga", 0.1667, 0.8333, 0.3736], ["Ga", 0.0, 0.0, 0.3736], ["Ga", 0.1667, 0.3333, 0.3736], ["Ga", 0.3333, 0.6667, 0.3736], ["Ga", 0.3333, 0.1667, 0.3736], ["Ga", 0.5, 0.5, 0.3736], ["Ga", 0.6667, 0.8333, 0.3736], ["Ga", 0.5, 0.0, 0.3736], ["Ga", 0.6667, 0.3333, 0.3736], ["Ga", 0.8333, 0.6667, 0.3736], ["Ga", 0.8333, 0.1667, 0.3736], ["N", 0.1667, 0.6667, 0.3601], ["N", 0.3333, 1.0, 0.3601], ["N", 0.1667, 0.1667, 0.3601], ["N", 0.3333, 0.5, 0.3601], ["N", 0.5, 0.8333, 0.3601], ["N", 0.5, 0.3333, 0.3601], ["N", 0.6667, 0.6667, 0.3601], ["N", 0.8333, 1.0, 0.3601], ["N", 0.6667, 0.1667, 0.3601], ["N", 0.8333, 0.5, 0.3601], ["N", 0.0, 0.8333, 0.3601], ["N", 1.0, 0.3333, 0.3601], ["H", 0.3333, 1.0, 0.3385], ["H", 0.1667, 0.1667, 0.3385], ["H", 0.3333, 0.5, 0.3385], ["H", 0.5, 0.8333, 0.3385], ["H", 0.6667, 0.6667, 0.3385], ["H", 0.6667, 0.1667, 0.3385], ["H", 0.8333, 0.5, 0.3385], ["H", 0.0, 0.8333, 0.3385], ["H", 1.0, 0.3333, 0.3385], ["Ga", 0.0083, 0.5039, 0.9998], ["Ga", 0.1663, 0.8389, 0.9998], ["Ga", 0.0004, 0.0028, 0.0021], ["Ga", 0.1726, 0.3344, 0.9968], ["Ga", 0.3463, 0.6837, 0.9978], ["Ga", 0.3389, 0.1724, 0.998], ["Ga", 0.5056, 0.503, 0.9974], ["Ga", 0.6563, 0.8278, 0.0034], ["Ga", 0.5037, 0.0076, 0.0027], ["Ga", 0.6701, 0.3334, 0.0012], ["Ga", 0.8335, 0.6655, 0.0013], ["Ga", 0.8352, 0.172, 0.0001], ["N", 0.1719, 0.6734, 0.013], ["N", 0.332, 0.0041, 0.013], ["N", 0.1721, 0.1706, 0.0131], ["N", 0.3369, 0.5058, 0.0108], ["N", 0.4992, 0.8426, 0.0167], ["N", 0.5044, 0.336, 0.0137], ["N", 0.6685, 0.6656, 0.0146], ["N", 0.8287, 0.0002, 0.0127], ["N", 0.6713, 0.1719, 0.0152], ["N", 0.8386, 0.4994, 0.0131], ["N", 0.9987, 0.8332, 0.0144], ["N", 0.0081, 0.3367, 0.0127], ["Ga", 0.1681, 0.6679, 0.0543], ["Ga", 0.3325, 0.0007, 0.0545], ["Ga", 0.1689, 0.1687, 0.0543], ["Ga", 0.3338, 0.5008, 0.0531], ["Ga", 0.4985, 0.8336, 0.0563], ["Ga", 0.5002, 0.3336, 0.0545], ["Ga", 0.6662, 0.6651, 0.0552], ["Ga", 0.8323, 0.0003, 0.0547], ["Ga", 0.6674, 0.1674, 0.0556], ["Ga", 0.8341, 0.4994, 0.0547], ["Ga", 0.9999, 0.8329, 0.0552], ["Ga", 0.0023, 0.3343, 0.0541], ["N", 0.0, 0.5, 0.0684], ["N", 0.1667, 0.8333, 0.0684], ["N", 0.0, 0.0, 0.0684], ["N", 0.1667, 0.3333, 0.0684], ["N", 0.3333, 0.6667, 0.0684], ["N", 0.3333, 0.1667, 0.0684], ["N", 0.5, 0.5, 0.0684], ["N", 0.6667, 0.8333, 0.0684], ["N", 0.5, 0.0, 0.0684], ["N", 0.6667, 0.3333, 0.0684], ["N", 0.8333, 0.6667, 0.0684], ["N", 0.8333, 0.1667, 0.0684], ["Ga", 0.0, 0.5, 0.1098], ["Ga", 0.1667, 0.8333, 0.1098], ["Ga", 0.0, 0.0, 0.1098], ["Ga", 0.1667, 0.3333, 0.1098], ["Ga", 0.3333, 0.6667, 0.1098], ["Ga", 0.3333, 0.1667, 0.1098], ["Ga", 0.5, 0.5, 0.1098], ["Ga", 0.6667, 0.8333, 0.1098], ["Ga", 0.5, 0.0, 0.1098], ["Ga", 0.6667, 0.3333, 0.1098], ["Ga", 0.8333, 0.6667, 0.1098], ["Ga", 0.8333, 0.1667, 0.1098], ["N", 0.1667, 0.6667, 0.1234], ["N", 0.3333, 1.0, 0.1234], ["N", 0.1667, 0.1667, 0.1234], ["N", 0.3333, 0.5, 0.1234], ["N", 0.5, 0.8333, 0.1234], ["N", 0.5, 0.3333, 0.1234], ["N", 0.6667, 0.6667, 0.1234], ["N", 0.8333, 1.0, 0.1234], ["N", 0.6667, 0.1667, 0.1234], ["N", 0.8333, 0.5, 0.1234], ["N", 0.0, 0.8333, 0.1234], ["N", 1.0, 0.3333, 0.1234], ["Ga", 0.1667, 0.6667, 0.1647], ["Ga", 0.3333, 1.0, 0.1647], ["Ga", 0.1667, 0.1667, 0.1647], ["Ga", 0.3333, 0.5, 0.1647], ["Ga", 0.5, 0.8333, 0.1647], ["Ga", 0.5, 0.3333, 0.1647], ["Ga", 0.6667, 0.6667, 0.1647], ["Ga", 0.8333, 1.0, 0.1647], ["Ga", 0.6667, 0.1667, 0.1647], ["Ga", 0.8333, 0.5, 0.1647], ["Ga", 0.0, 0.8333, 0.1647], ["Ga", 1.0, 0.3333, 0.1647], ["N", 0.0, 0.5, 0.1783], ["N", 0.1667, 0.8333, 0.1783], ["N", 0.0, 0.0, 0.1783], ["N", 0.1667, 0.3333, 0.1783], ["N", 0.3333, 0.6667, 0.1783], ["N", 0.3333, 0.1667, 0.1783], ["N", 0.5, 0.5, 0.1783], ["N", 0.6667, 0.8333, 0.1783], ["N", 0.5, 0.0, 0.1783], ["N", 0.6667, 0.3333, 0.1783], ["N", 0.8333, 0.6667, 0.1783], ["N", 0.8333, 0.1667, 0.1783], ["Ga", 0.0, 0.5, 0.2197], ["Ga", 0.1667, 0.8333, 0.2197], ["Ga", 0.0, 0.0, 0.2197], ["Ga", 0.1667, 0.3333, 0.2197], ["Ga", 0.3333, 0.6667, 0.2197], ["Ga", 0.3333, 0.1667, 0.2197], ["Ga", 0.5, 0.5, 0.2197], ["Ga", 0.6667, 0.8333, 0.2197], ["Ga", 0.5, 0.0, 0.2197], ["Ga", 0.6667, 0.3333, 0.2197], ["Ga", 0.8333, 0.6667, 0.2197], ["Ga", 0.8333, 0.1667, 0.2197], ["N", 0.1667, 0.6667, 0.2332], ["N", 0.3333, 1.0, 0.2332], ["N", 0.1667, 0.1667, 0.2332], ["N", 0.3333, 0.5, 0.2332], ["N", 0.5, 0.8333, 0.2332], ["N", 0.5, 0.3333, 0.2332], ["N", 0.6667, 0.6667, 0.2332], ["N", 0.8333, 1.0, 0.2332], ["N", 0.6667, 0.1667, 0.2332], ["N", 0.8333, 0.5, 0.2332], ["N", 0.0, 0.8333, 0.2332], ["N", 1.0, 0.3333, 0.2332], ["H", 0.3333, 1.0, 0.2548], ["H", 0.1667, 0.1667, 0.2548], ["H", 0.3333, 0.5, 0.2548], ["H", 0.5, 0.8333, 0.2548], ["H", 0.6667, 0.6667, 0.2548], ["H", 0.6667, 0.1667, 0.2548], ["H", 0.8333, 0.5, 0.2548], ["H", 0.0, 0.8333, 0.2548], ["H", 1.0, 0.3333, 0.2548], ["O", 0.6537, 0.2977, 0.9594], ["Si", 0.0953, 0.9971, 0.7752], ["O", 0.0036, 0.361, 0.7786], ["O", 0.0366, 0.8433, 0.7853], ["O", 0.4748, 0.9094, 0.7208], ["O", 0.8219, 0.1769, 0.6313], ["Be", 0.9955, 0.7066, 0.7997], ["Si", 0.668, 0.3574, 0.7619], ["O", 0.8841, 0.4063, 0.8236], ["O", 0.3543, 0.5622, 0.9397], ["O", 0.0522, 0.6173, 0.7903], ["O", 0.4983, 0.2509, 0.7592], ["O", 0.2929, 0.1163, 0.6272], ["O", 0.99, 0.4521, 0.6313], ["Si", 0.3824, 0.4796, 0.8771], ["O", 0.046, 0.5528, 0.9614], ["Si", 0.6768, 0.4825, 0.6442], ["Si", 0.4314, 0.9064, 0.9426], ["O", 0.8515, 0.3889, 0.9227], ["O", 0.5882, 0.888, 0.8749], ["O", 0.6255, 0.8015, 0.6982], ["Be", 0.6412, 0.0983, 0.7871], ["Si", 0.7688, 0.5385, 0.7074], ["O", 0.431, 0.8128, 0.669], ["O", 0.5341, 0.0183, 0.965], ["O", 0.3258, 0.9696, 0.7532], ["O", 0.3752, 0.5448, 0.7909], ["O", 0.2977, 0.0576, 0.873], ["O", 0.9131, 0.8184, 0.9253], ["O", 0.7162, 0.4275, 0.8619], ["O", 0.9506, 0.023, 0.7831], ["O", 0.1164, 0.8424, 0.9596], ["O", 0.3396, 0.7264, 0.7599], ["O", 0.159, 0.0948, 0.6714], ["Si", 0.1407, 0.0044, 0.8843], ["O", 0.8164, 0.8425, 0.8773], ["Be", 0.9708, 0.3154, 0.6389], ["O", 0.313, 0.6225, 0.631], ["O", 0.8002, 0.896, 0.7387], ["O", 0.3043, 0.5507, 0.6849], ["Si", 0.5171, 0.3158, 0.947], ["O", 0.7032, 0.9987, 0.7891], ["Si", 0.0539, 0.9319, 0.9429], ["O", 0.4154, 0.7104, 0.8336], ["Si", 0.5065, 0.697, 0.9404], ["O", 0.3313, 0.8335, 0.8712], ["O", 0.7012, 0.4919, 0.7804], ["O", 0.556, 0.5112, 0.6321], ["Si", 0.5462, 0.8893, 0.6935], ["O", 0.1069, 0.8477, 0.6367], ["O", 0.6401, 0.6945, 0.9286], ["O", 0.5294, 0.7214, 0.9743], ["O", 0.0902, 0.6579, 0.9164], ["O", 0.7254, 0.9116, 0.6364], ["Si", 0.9296, 0.0449, 0.7479], ["O", 0.7354, 0.7627, 0.7966], ["O", 0.076, 0.0414, 0.7424], ["Si", 0.3944, 0.9943, 0.8833], ["Si", 0.6696, 0.0518, 0.8857], ["Be", 0.8942, 0.7805, 0.8903], ["O", 0.0528, 0.8322, 0.8813], ["O", 0.9887, 0.5845, 0.8653], ["Be", 0.1458, 0.7205, 0.9484], ["O", 0.3799, 0.1827, 0.9596], ["O", 0.0561, 0.0693, 0.8688], ["Si", 0.3984, 0.1023, 0.7754], ["Si", 0.1991, 0.4514, 0.7099], ["O", 0.0991, 0.4196, 0.919], ["Si", 0.6742, 0.7539, 0.727], ["Si", 0.2994, 0.6605, 0.6629], ["Si", 0.6818, 0.0418, 0.645], ["O", 0.529, 0.4558, 0.9604], ["O", 0.5374, 0.5016, 0.8779], ["Be", 0.8805, 0.2622, 0.7616], ["O", 0.3803, 0.972, 0.9177], ["Si", 0.2311, 0.4078, 0.9305], ["O", 0.8328, 0.6202, 0.6318], ["Si", 0.8629, 0.5141, 0.8433], ["Si", 0.6448, 0.4553, 0.8888], ["Si", 0.7526, 0.2438, 0.9403], ["Si", 0.0863, 0.6322, 0.7009], ["Si", 0.8843, 0.9952, 0.8642], ["O", 1.0, 0.0003, 0.6286], ["O", 0.6631, 0.3429, 0.6305], ["O", 0.6838, 0.1176, 0.9177], ["O", 0.9344, 0.6195, 0.6964], ["Si", 0.3172, 0.549, 0.8223], ["O", 0.1514, 0.0339, 0.9183], ["O", 0.7758, 0.5937, 0.9049], ["O", 0.8831, 0.8153, 0.6666], ["O", 0.5067, 0.8308, 0.9271], ["Si", 0.7881, 0.9256, 0.8009], ["O", 0.6591, 0.0384, 0.6782], ["Be", 0.7476, 0.6265, 0.7989], ["O", 0.8441, 0.221, 0.9633], ["O", 0.0009, 0.0046, 0.9643], ["Si", 0.0223, 0.4699, 0.8024], ["O", 0.1571, 0.6654, 0.6694], ["O", 0.496, 0.0734, 0.7959], ["O", 0.6836, 0.4788, 0.6777], ["O", 0.2542, 0.1009, 0.7862], ["O", 0.7322, 0.6516, 0.719], ["O", 0.8065, 0.6315, 0.9634], ["O", 0.5413, 0.6753, 0.7473], ["O", 0.56, 0.3353, 0.9133], ["Si", 0.0149, 0.4953, 0.9282], ["O", 0.5555, 0.0945, 0.8732], ["O", 0.7304, 0.2491, 0.769], ["Si", 0.3313, 0.8405, 0.74], ["O", 0.0981, 0.2809, 0.6408], ["Si", 0.869, 0.9385, 0.654], ["O", 0.8289, 0.0979, 0.8775], ["O", 0.1881, 0.3153, 0.9586], ["O", 0.283, 0.4798, 0.7387], ["O", 0.7337, 0.4164, 0.7295], ["O", 0.9206, 0.0765, 0.6732], ["Si", 0.1528, 0.0132, 0.6428], ["Be", 0.9466, 0.7374, 0.6516], ["Be", 0.0716, 0.6999, 0.8849], ["O", 0.8487, 0.9872, 0.8315], ["O", 0.29, 0.3685, 0.9021], ["O", 0.9044, 0.1685, 0.7404], ["O", 0.1914, 0.76, 0.7205], ["O", 0.3328, 0.4442, 0.8446], ["O", 0.862, 0.6352, 0.8222], ["O", 0.0715, 0.4853, 0.7114], ["Si", 0.3853, 0.6075, 0.76], ["O", 0.5464, 0.0085, 0.6278], ["O", 0.1559, 0.5009, 0.8224], ["Si", 0.7708, 0.6735, 0.9342], ["Si", 0.4334, 0.7664, 0.8658], ["Si", 0.0883, 0.1951, 0.6713], ["O", 0.1388, 0.2935, 0.698], ["O", 0.3894, 0.6276, 0.8848], ["O", 0.302, 0.7786, 0.9609]]}, "definitions": "The barrier for holes is the channel's valence edge less the insulator's, and that for electrons is the insulator's conduction edge less the channel's. By our own rule, the glass's valence edge passes over one filled level for every 20 anions, which in oxides usually puts it 0.2 to 0.7 eV under the highest, and with nitrogen can put it further. Its conduction edge passes over up to as many empty levels that are spread over fewer than ten atoms.", "run_times": ["r²SCAN and HSE06 on the channel's crystal (4 atoms): 11 s on 16 vCPUs (Intel Xeon).", "melt, quench and vibrations of the glass with PET-MAD, 6 runs (126 atoms): 2,245 to 2,468 s each on 4 vCPUs (AMD EPYC).", "r²SCAN relaxation of the glass in the DFT code, 6 runs (126 atoms): 110 to 371 s each on 16 vCPUs (AMD EPYC).", "levels of the glass in the DFT code, once with HSE06 and twice with dielectric-dependent PBE0, 6 runs (126 atoms): 200 to 376 s each on 16 vCPUs (AMD EPYC, Intel Xeon).", "melt and quench of the insulator on the channel with PET-MAD, 10 runs (303 atoms): 784 to 2,208 s each on 16 vCPUs (AMD EPYC, Intel Xeon).", "r²SCAN relaxation of the stack in the DFT code, 10 runs (393 atoms): 309 to 665 s each on 16 vCPUs (AMD EPYC, Intel Xeon)."]}